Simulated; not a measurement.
{"formula": "Y3Mg3Ir2Pd", "space_group": "P-62m", "property": "surface energy and work function", "of": {"face": "(0 0 0 1)", "terminations": ["Mg3Ir2, with Y3Pd at 1.99 Å beneath it as cut", "Y3Pd, with Mg3Ir2 at 1.99 Å beneath it as cut"]}, "method": {"name": "r²SCAN on a slab", "program": "dft", "known_error": "In our r²SCAN tests, work functions were 0.2 eV too low on average and up to 0.7 (37 faces of 16 crystals), and five elements' mean surface energies within 21% of measurement; compounds' are untested."}, "notes": ["The surface stress is rough: in our test on one face of a metal, it went from 0.8 to 1.9 N/m with the mesh and the thickness.", "The cut breaks 19.2 Y–Mg (3.17 to 3.33 Å), 12.8 Y–Ir (2.98 Å) and 6.4 Mg–Pd (2.70 Å) bonds per nm², for the two new faces together.", "The slab's two sides differ, so its energy and stress are their means, and any pair of numbers is in the order of the terminations.", "The slab is bare and stoichiometric. A learned potential (PET-OMat) chose its cut and starting positions, from which r²SCAN relaxed it, with its middle held. A reconstruction may have been missed, and no other thickness was tried.", "The values leave out spin–orbit coupling."], "values": {"mean_surface_energy_J_per_m2": 1.28, "work_function_eV": [3.65, 3.25], "mean_tensile_surface_stress_averaged_over_directions_N_per_m": 1.3, "outer_atoms_move_out_from_slab_middle_A": [{"Mg": 0.19, "Ir": -0.27}, {"Y": -0.12, "Pd": 0.03}]}, "structure": {"cell": {"a": 7.364, "c": 3.981}, "sites": [["Y", "3f", 0.4168, 0, 0], ["Mg", "3g", 0.752, 0, 0.5], ["Ir", "2d", "1/3", "2/3", 0.5], ["Pd", "1a", 0, 0, 0]], "relaxed_in": "r²SCAN", "starting_structure": "a calculated one from the Open Quantum Materials Database", "slab": {"atoms": 27, "thickness_A": 11.9, "surface_cell": {"a": 7.36, "b": 7.36, "gamma": 120.0}}}, "ground_state": {"method": "r²SCAN", "program": "dft", "energy_above_hull_meV_per_atom": 0, "magnetic_order": "none"}, "run_times": {"this_property": ["The learned potential PET-OMat, first guess at the structure, which DFT may not use (9 atoms): 6 s on 4 vCPUs (AMD EPYC).", "The learned potential PET-OMat, screening and relaxations of candidate slabs, 3 runs (at most 112 atoms): from 20 s (1 face) to 3.6 min (10 faces) on 16 vCPUs (AMD EPYC), summing to 4.6 min.", "r²SCAN relaxation in a fixed cell, 5 runs (cell with vacuum): from 32 s (27 atoms, 25 k-points, 4 steps) to 3.2 min (54 atoms, 20 k-points, 5 steps) on 16 vCPUs (Intel Xeon), summing to 7.6 min.", "r²SCAN single point, 7 runs: from 34 s (27 atoms, 64 k-points, cell with vacuum) to 4.2 min (54 atoms, 42 k-points, cell with vacuum) on 16 vCPUs (Intel Xeon), summing to 12 min.", "r²SCAN single point, 3 runs (9 atoms): from 45 s (1,088 k-points) to 2.8 min (1,260 k-points) on 4 vCPUs (Intel Xeon), summing to 6.3 min.", "Together these used 6.9 vCPU-hours.", "These runs were for 5 cuts of its faces together."]}}